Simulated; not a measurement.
{"formula": "Sr2CoReO6", "space_group": "P2_1/c", "property": "orbital make-up of the electronic states", "method": {"name": "r²SCAN+U (U = 2.3 eV on Co), with Löwdin's projections of the states", "program": "our DFT code", "known_error": "In our tests on eleven compounds of Cr to Ni, VASP's U, which acts on other orbitals than our DFT code's, gave the d states 1 to 9 points more of the valence edge, in one made the lowest empty state another band's, and moved the d states' centre up by up to 0.4 eV and the anion's p down by up to 0.6 in the five where those were compared, while another choice of orbitals often changes a share by 10 to 60% of itself."}, "notes": ["Our DFT code projects the states on free atoms' orbitals, made orthogonal by Löwdin's method, and our own script averages over energy, so counts and shares are approximate.", "A shell's centre is the mean energy of the middle 80% of its filled states, over all its element's atoms, and its marks are the means around their 10% and 90% points. Its count includes its share of the bonds, so a formally empty shell has one too.", "What a shell has below the lowest energy that is counted, as in the 2s bands of N, O and F, is left out, so its count can be short.", "Energies are from the valence-band top, and states are counted down to −12 eV. A shell may have gaps between its marks, so its centre is a mean and needn't be a level. Weight in a distant band can pull a mark far out, and the centre too.", "The U lowers the filled states of the shell that it acts on and raises the empty ones, so these figures depend on its size.", "The shares of the highest filled and the lowest empty state are means over any states that are degenerate with them. Those within 0.3 eV can differ, since a flatter band nearby can outweigh that state.", "The rest of the states lies in shells that aren't named, such as most elements' outer s, or in no orbital, as between the atoms. Most metals' empty p shells aren't projected on, so their neighbours' counts and shares take in part of that weight.", "The empty d shell of Sr is projected on for the shares, and not for the counts.", "The d shell of Sr is wide enough to take in part of the neighbours' states, so its weight in the filled states can be too high.", "These states are calculated without spin–orbit coupling, which would split Re 5d, and could mix or swap the make-up of the band edges.", "The remaining notes are on the crystal's structure and ground state.", "The ground state's two gaps alone don't show whether spin–orbit coupling has inverted the bands.", "The magnetic orders were compared without spin–orbit coupling, which is strong on Re, and can change which is lowest.", "r²SCAN+U can choose the wrong magnetic order, or give one to a crystal that really has none."], "caution": "The crystal's structure or ground state is in some doubt; see the notes after the results.", "structure": {"cell": {"a": 5.581, "b": 5.583, "c": 9.678, "beta": 124.88}, "sites": [["Sr", "4e", 0.2535, 0.0179, 0.7504], ["Co", "2a", 0, 0, 0], ["Re", "2d", 0.5, 0, 0.5], ["O", "4e", 0.2118, 0.0056, 0.2603], ["O", "4e", 0.2608, 0.7129, 0.0218], ["O", "4e", 0.3105, 0.2316, 0.0257]], "relaxed_in": "r²SCAN+U (U = 2.3 eV on Co)", "starting_structure": "a calculated one from the Materials Project"}, "values": {"filled_shells": {"Co 3d": {"electrons_per_atom": 7.2, "centre_eV": -4.14, "lower_mark_eV": -7.0, "upper_mark_eV": -1.9}, "Re 5d": {"electrons_per_atom": 4.1, "centre_eV": -6.46, "lower_mark_eV": -7.9, "upper_mark_eV": -1.3}, "O 2p": {"electrons_per_atom": 5.1, "centre_eV": -4.73, "lower_mark_eV": -7.5, "upper_mark_eV": -2.7}}, "shares_within_0.3_eV_of_the_valence_band_top_percent": {"Re 5d": 51, "O 2p": 33, "Co 3d": 7, "Sr 4d": 5, "the rest": 4}, "shares_within_0.3_eV_of_the_conduction_band_bottom_percent": {"Re 5d": 54, "O 2p": 35, "Co 3d": 4, "Sr 4d": 4, "the rest": 4}, "shares_of_the_highest_filled_state_percent": {"Re 5d": 51, "O 2p": 39, "Sr 4d": 4, "Co 3d": 3, "the rest": 4}, "shares_of_the_lowest_empty_state_percent": {"Re 5d": 56, "O 2p": 31, "Sr 4d": 4, "Co 3d": 4, "the rest": 5}, "other_spins_edge_below_the_valence_band_top_eV": 1.73, "other_spins_edge_above_the_conduction_band_bottom_eV": 0.33, "top_and_bottom_have_opposite_spins": false}, "ground_state": {"method": "r²SCAN+U", "program": "our DFT code", "energy_above_hull_meV_per_atom": 0, "magnetic_order": "ferrimagnetic"}, "notes_on_the_results": {"notes": ["The remaining notes are on the crystal's structure and ground state.", "The lowest calculated mixture of competing phases rests on the fitted energy of Co, with which that metal's compounds are usually off by 0.1 eV for each of its atoms, and seldom by over 0.3. Alloys and other metal-rich compounds of Co are left out in r²SCAN+U, and one of them might lower the mixture.", "The electrons with a U may settle in several states, and this is the lowest that a search found in this cell.", "The crystal has moments on Re, which has no U, and in our tests on such compounds so narrow a gap in r²SCAN+U was typically a seventh of HSE06's."]}, "run_times": {"this_property": ["Our DFT code, r²SCAN+U single point with density of states, 2 runs (20 atoms, 144 k-points, 700-point k-mesh for the density of states, spin-polarised): 2.3 to 2.9 min each on 16 vCPUs (AMD EPYC).", "Of these, the runs added for the analysis of the shells (methods run: r²SCAN+U) used 37 vCPU-minutes.", "Of these, the runs added for the analysis of the band edges (methods run: r²SCAN+U) used 46 vCPU-minutes.", "A calculation may also rest on runs that weren't added for it."]}}